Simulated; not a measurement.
{"formula": "RbK2Zn2F7", "space_group": "I4/mmm", "property": "lattice thermal conductivity", "of": {"temperature_K": 600}, "method": {"name": "the phonons' Boltzmann equation with three-phonon, four-phonon and isotope scattering, and wave-like tunnelling between branches, on forces from r²SCAN", "program": "The DFT code, phono3py 4.13 and FourPhonon 1.3, with our own scripts for the force constants", "known_error": "In our tests near 300 K, some in PBEsol, crystals that were too anharmonic for this method or had imaginary modes came out at 0.3 to 4 times the measured value."}, "notes": ["The crystal is taken as perfectly ordered, and any mixing of its elements on one kind of site, as in a solid solution, would usually lower the conductivity, and greatly if their masses differ widely.", "An element's sites are numbered in the order in which the structure lists them.", "Wavevectors q are in the reciprocal axes of the conventional cell.", "The remaining notes are on the crystal's structure and ground state.", "The gap of a halide in r²SCAN is typically 25 to 35% too narrow, by our tests."], "caution": "Some of these results are doubtful; see the notes after them.", "structure": {"cell": {"a": 4.079, "c": 21.226}, "sites": [["Rb", "2a", 0, 0, 0], ["K", "4e", 0, 0, 0.1851], ["Zn", "4e", 0, 0, 0.4023], ["F", "2b", 0, 0, 0.5], ["F", "4e", 0, 0, 0.308], ["F", "8g", 0, 0.5, 0.0975]], "relaxed_in": "r²SCAN", "starting_structure": "a calculated one, made by putting other elements into a structure from the Materials Project or the Crystallography Open Database and relaxing it with the learned potential PET-OMat"}, "values": {"conductivity_W_per_m_K": null}, "ground_state": {"method": "r²SCAN", "program": "dft", "energy_above_hull_meV_per_atom": 3, "magnetic_order": "none"}, "notes_on_the_results": {"notes": ["The conductivity isn't settled, since in displacements as large as thermal motion's at 600 K the cubic forces are 35.6% of the harmonic ones, and we trust force constants of the lattice at rest only up to 30%. The fitted force constants give no imaginary phonon.", "Its phonons' widths are on average 16.7% of their frequencies, counting none as over 100%, where we trust this perturbation theory only up to 8%. Without four-phonon scattering, whose calculated rates are unsure once they are so high, the mean width would be 8.1%. The solution itself came to 1.20 W/(m K), as a mean over directions. That and the figures below may be far off, and count as no values. In our tests, crystals that were too anharmonic mostly came out at 0.4 to 0.9 times their measured conductivities, but CuI at 4 times. The force constants were fitted to the forces in 76 randomly displaced supercells, with Born charges found by perturbation theory with r²SCAN.", "By direction, the solution came to 1.33 W/(m K) in the plane of a and b, and 0.95 along c.", "The heat capacity is 2.74 MJ/(m³ K). In displacements as large as classical thermal motion's, the cubic forces are 36% of the harmonic ones. The strongest bonds set that figure, which says little of a loosely held atom. Over all the modes, most of which carry little heat, the phonons' widths are on average 16.7% of their frequencies, and would be 8.1% without four-phonon scattering. Four-phonon collisions make 23% of the scattering of those that carry the heat.", "Half of the heat is carried by phonons below 52 cm⁻¹, and nine tenths below 242, in a spectrum that reaches 499. Half is carried by free paths of over 5.2 nm, in modes that hold 0.83% of the heat capacity. Half is carried by phonons that are faster than 2.4 km/s, and half by those that live longer than 2.1 ps. These medians follow whichever modes still carry the heat, so more scattering can raise them.", "By frequency, in steps of 50 cm⁻¹ from zero, the shares of the heat are 46, 28, 6, 6, 6, 2 and 3%, with 5% above 350. By branch, counted from the lowest at each wavevector, the first 6 carry 26, 21, 21, 3, 3 and 1%, and the other 30 together 26%.", "These are the 8 modes with the largest shares of the heat on this mesh of 726 wavevectors, each with its number of equivalent wavevectors, its frequency, speed and lifetime, and their joint share: branch 3 at q = (1/11, 0, 1/3), ×8, 44 cm⁻¹, 4.4 km/s, 4.4 ps, 4.8%; branch 3 at q = (1/11, 0, 0), ×4, 38 cm⁻¹, 4.9 km/s, 4.8 ps, 4.1%; branch 1 at q = (1/11, 0, 0), ×4, 18 cm⁻¹, 2.5 km/s, 16 ps, 3.7%; branch 2 at q = (0, 0, 1/3), ×2, 13 cm⁻¹, 2.3 km/s, 49 ps, 2.9%; branch 1 at q = (0, 0, 1/3), ×2, 13 cm⁻¹, 2.3 km/s, 49 ps, 2.9%; branch 1 at q = (1/11, 0, 1/3), ×8, 24 cm⁻¹, 2.6 km/s, 6.7 ps, 2.6%; branch 3 at q = (1/11, 1/11, 1/3), ×8, 55 cm⁻¹, 4.2 km/s, 2.6 ps, 2.3%; branch 2 at q = (1/11, 0, 1/3), ×8, 24 cm⁻¹, 2.7 km/s, 5.5 ps, 2.2%. The modes nearest Γ also stand for the longer waves that the mesh misses, so their shares, and those of the lowest frequencies, depend on the mesh. The four-phonon rates are sampled at random, so the lifetime and share of a mode that is scattered mostly that way can be far off.", "It would be 26% higher without four-phonon scattering, the same with one isotope of each element, and the same by relaxation times. Tunnelling between modes gives 38% of it, or 0.46 W/(m K), which is left out of the shares of the heat above. Our own correction for the longest sound waves, which phono3py's mesh samples poorly, gives 8% of the conductivity. In grains of 100 nm, whose walls scatter every phonon, it is 1.12 W/(m K), or 93% as much. That includes 0.46 W/(m K) of tunnelling, which was calculated again with the walls' scattering added to the modes' widths. Of the heat in those grains, tunnelling aside, half is carried below 59 cm⁻¹ and nine tenths below 275, and the lowest three branches carry 64%. With tunnelling, the conductivity within such a grain is 1.25 W/(m K) along a, 1.25 along b and 0.84 along c. Tunnelling isn't calculated again for the mean values without four-phonon scattering and with one isotope of each element, but is held at 0.46 W/(m K).", "By the fitted force constants, the lowest optical mode at Γ is 68 cm⁻¹, moving the atoms mostly perpendicular to c, with 37% of its kinetic energy on Zn, 33% on K and 29% on F (20% on F3); and the lowest mode of the waves that double the cell, at the zone-boundary point q = (0, 0, 1), is 29 cm⁻¹, moving the atoms mostly perpendicular to c, with 32% of its kinetic energy on Zn, 30% on F (19% on F3), 26% on Rb and 12% on K. Under 40 cm⁻¹ the fit can be off by tens of cm⁻¹, and can hide a weak instability. A mode can be low because its atoms are heavy, so these shares needn't show which atom is held most loosely.", "At 600 K its phonons are strongly damped. Heat then also shifts their frequencies, which is left out, and can change the value by a third or more.", "A separate calculation of its harmonic spectrum, by frozen waves, found no imaginary mode at its own wavevectors."]}, "run_times": {"this_property": ["Drawing of randomly displaced supercells: 1 s on 4 vCPUs (AMD EPYC).", "r²SCAN single point, 38 runs: from 14 s (60 atoms, 3 k-points) to 41 s (36 atoms, 12 k-points) on 4 vCPUs (Intel Xeon), summing to 16 min.", "r²SCAN single point, 42 runs: from 5 s (60 atoms, 6 k-points) to 47 s (48 atoms, 12 k-points) on 16 vCPUs, summing to 8.7 min.", "r²SCAN DFPT permittivity and Born charges with their ground state (12 atoms, 64 k-points, further k-points of its own for the field's response): 10 s on 16 vCPUs (Intel Xeon).", "phono3py and FourPhonon, phonon Boltzmann transport with three-phonon scattering and randomly sampled four-phonon processes, after a fit of force constants to given forces (12 atoms, 726 three-phonon q-points): 4.7 min on 16 vCPUs (AMD EPYC).", "Together these used 4.7 vCPU-hours."]}}